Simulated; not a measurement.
{"formula": "Pu5Si3", "space_group": "I4/mcm", "property": "vacancy", "of": {"defect": "Si vacancy", "site": ["Si", "4a", 0, 0, 0.25], "charge": 0}, "method": {"name": "r²SCAN supercell, relaxed in a fixed cell", "program": "dft", "known_error": "In 25 pure metals the vacancy's energy was 0.3 eV from the measured one on average and up to 1.1 eV off; no alloy or metallic compound was checked, and of magnetic compounds only two oxides, whose O vacancies were 0.3 and 0.9 eV too high."}, "notes": ["It is in a ferromagnetic supercell of 48 atoms that repeats every 11.6 Å.", "In the compound the chemical potential of Si is at most its element's, and wherever it is lower, the vacancy costs less by as much.", "An element's sites are numbered in the order in which the structure lists them.", "The values leave out spin–orbit coupling.", "The remaining notes are on the crystal's structure and ground state.", "A partly filled 5f shell has several states in r²SCAN, and a calculation can end in one that is up to 0.1 eV per atom above the lowest, with another gap and another ranking of the magnetic orders. In our tests, r²SCAN's volumes for metals with moments on plutonium ran from 6% too small to 10% too large.", "The ground state's moments on plutonium are the spins alone, without the orbital moments that spin–orbit coupling brings. The real moments on plutonium, and their order, may be quite different, and in many such metals they vanish.", "DFT can miss strong correlation in the 5f bands of plutonium, so the real states at the Fermi level may be quite different.", "r²SCAN can give a metal moments that are too large, or that the real one lacks, and can choose the wrong order."], "caution": "Some of these results are doubtful; see the notes after them.", "structure": {"cell": {"a": 11.579, "c": 5.569}, "sites": [["Pu", "4b", 0, 0.5, 0.25], ["Pu", "16k", 0.0851, 0.2147, 0], ["Si", "4a", 0, 0, 0.25], ["Si", "8h", 0.1587, 0.6587, 0]], "relaxed_in": "r²SCAN", "starting_structure": "a measured one from the Crystallography Open Database"}, "values": {"formation_energy_with_its_atom_put_in_its_element_eV": 1.9, "the_same_with_no_atom_moved_eV": 1.93, "element_as": "Si (space group Fd-3m)", "change_of_net_moment_muB": 2.2}, "ground_state": {"method": "r²SCAN", "program": "dft", "energy_above_hull_meV_per_atom": 0, "magnetic_order": "ferromagnetic"}, "notes_on_the_results": {"notes": ["Another defect let the crystal relax to a form that is 8 meV per atom lower, so the crystal may be unstable, though in a metal so small a gain may come from the sampling of k-points.", "Of the sites that DFT relaxed, the cheapest is Si1.", "Relaxing moves the nearest atoms: 2 Si by 0.06 Å outwards; 8 Pu by 0.01 Å inwards.", "A learned potential (PET-OMat) gave DFT its first guesses, and found no other low minimum by pushing the atoms around this vacancy. Also relaxed: Si2, 0.32 eV higher (its largest move is Pu's 0.21 Å). That comparison is only on the relaxation's coarser k-points.", "The supercell may have ended in another state of the 5f electrons than the perfect crystal, which would shift this energy.", "The remaining notes are on the crystal's structure and ground state.", "Its volume ends 5% larger than in the measured structure from which it began, which is beyond the usual error.", "Learned potentials relaxed some other structures of this formula and put them higher, and DFT didn't calculate them, so one may still be lower.", "Spin–orbit coupling takes the ground state's density of states at the Fermi level from 1.06 to 1.65 per eV per atom. So large a change may come from a sharp peak, and is then unreliable."]}, "run_times": {"this_property": ["The learned potential PET-OMat, relaxations of a supercell with a vacancy (47 atoms, 2 defect positions): 32 s on 16 vCPUs (AMD EPYC).", "r²SCAN relaxation in a fixed cell (47 atoms, 16 k-points, spin-polarised, 5 steps): 16 min on 16 vCPUs (AMD EPYC).", "r²SCAN relaxation in a fixed cell, 2 runs (16 k-points, spin-polarised, 4 steps): 45 min (48 atoms) and 56 min (47 atoms) on 32 vCPUs.", "r²SCAN relaxation in a fixed cell, with its SCF unconverged, 2 runs (16 k-points, spin-polarised): 16 min (48 atoms) and 50 min (47 atoms, 3 steps) on 16 vCPUs.", "r²SCAN single point, 3 runs (spin-polarised): from 2.5 min (16 atoms, 375 k-points) to 46 min (47 atoms, 5×5×5 k-mesh) on 16 vCPUs, summing to 56 min.", "r²SCAN single point (16 atoms, 48 k-points, spin-polarised): 2.2 min on 4 vCPUs (Intel Xeon).", "r²SCAN single point (47 atoms, 16 k-points, spin-polarised): 24 min on 32 vCPUs (Intel Xeon).", "Together these used 104 vCPU-hours.", "Its runs, timed or not, include those on the perfect crystal, but not any shared ones behind its element's energy."]}}